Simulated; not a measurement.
{"series": "cyclo[C(CC)CCHCHCH]* → CCHCHCHCCC*, on the clean faces of conductors", "what_changes": "the face", "about": "These values are gathered from the members' own records, and the series may have further members that aren't given here. A pair of members is compared in the methods that have both. The methods disagree on it if two put it in opposite orders, each by more than any stated margin, and it's otherwise too close to tell if one is within that margin. Signs are counted likewise. A percentage is null where the mean size is within the margin. Agreement between methods doesn't show that they're right.", "quantities": [{"quantity": "the reaction's energy, in eV", "methods_and_checks": ["Plane-wave PAW DFT. rev-vdW-DF2 made the structures and vibrations, from starts that learned potentials proposed, and r²SCAN+rVV10, optB88-vdW and RPBE are single points on those structures. optB88-vdW is close kin to rev-vdW-DF2, so their agreement shows little, and RPBE has no dispersion, so it binds large fragments too weakly. A star marks what is adsorbed. Each fragment is alone in its cell on a clean face, where a film that grows is crowded and rough. Energies are electronic, with no zero-point energy unless they say so. Against 9 binding energies of H, O and small molecules on Ru, Rh and Ir, derived from measurements, the mean absolute error was 0.33 eV (29% of the mean size) in rev-vdW-DF2, 0.49 (43%) in r²SCAN+rVV10, 0.33 (29%) in optB88-vdW and 0.29 (25%) in RPBE. In rev-vdW-DF2, all of them were too strong. RPBE's error is mostly that of NH₃ and two alkanes, which it binds too weakly or not at all. In rev-vdW-DF2, 7 differences between them of over 0.2 eV (0.61 on average) were 25% off, and 100% had the right sign. So rev-vdW-DF2 missed our pass mark (0.2 eV and 25%, with differences under 50% off and 85% right in sign). Trends between faces are barely tested. No measured case had a halogen, a precursor or a large ligand, or was on Mo or a compound."], "members": [{"member": "CoAl(110)", "rev-vdW-DF2": 0.21, "r²SCAN+rVV10": 0.2, "optB88-vdW": 0.2, "RPBE": 0.2}, {"member": "NiAl(110)", "rev-vdW-DF2": 0.63, "r²SCAN+rVV10": 0.58, "optB88-vdW": 0.64, "RPBE": 0.66}, {"member": "RuAl(110)", "rev-vdW-DF2": 0.16, "r²SCAN+rVV10": 0.25, "optB88-vdW": -0.01, "RPBE": -0.07}], "agreement": {"margin": 0.05, "all methods but RPBE": {"on_each_member's_sign": {"agree": 2, "disagree": 0, "too_close_to_tell": 1}, "on_each_pair's_order": {"agree": 2, "disagree": 0, "too_close_to_tell": 1}}, "all methods": {"on_each_member's_sign": {"agree": 2, "disagree": 1}, "on_each_pair's_order": {"agree": 2, "disagree": 0, "too_close_to_tell": 1}}, "r²SCAN+rVV10 against rev-vdW-DF2": {"on_each_member's_sign": {"agree": 3, "disagree": 0}, "on_each_pair's_order": {"agree": 2, "disagree": 0, "too_close_to_tell": 1}, "mean_difference": 0.01, "mean_absolute_difference_as_percent_of_the_mean_size": 15.0, "mean_absolute_difference_in_changes_between_members_as_percent_of_their_mean_size": 29.8}, "optB88-vdW against rev-vdW-DF2": {"on_each_member's_sign": {"agree": 2, "disagree": 0, "too_close_to_tell": 1}, "on_each_pair's_order": {"agree": 2, "disagree": 0, "too_close_to_tell": 1}, "mean_difference": -0.0567, "mean_absolute_difference_as_percent_of_the_mean_size": 19.0, "mean_absolute_difference_in_changes_between_members_as_percent_of_their_mean_size": 38.3}, "RPBE against rev-vdW-DF2": {"on_each_member's_sign": {"agree": 2, "disagree": 1}, "on_each_pair's_order": {"agree": 2, "disagree": 0, "too_close_to_tell": 1}, "mean_difference": -0.07, "mean_absolute_difference_as_percent_of_the_mean_size": 27.0, "mean_absolute_difference_in_changes_between_members_as_percent_of_their_mean_size": 55.3}}}, {"quantity": "the barrier, as the rise from the reactants to the highest of them, the top and the products, in eV", "methods_and_checks": ["Plane-wave PAW DFT. rev-vdW-DF2 made the structures and vibrations, from starts that learned potentials proposed, and r²SCAN+rVV10, optB88-vdW and RPBE are single points on those structures. optB88-vdW is close kin to rev-vdW-DF2, so their agreement shows little, and RPBE has no dispersion, so it binds large fragments too weakly. A star marks what is adsorbed. Each fragment is alone in its cell on a clean face, where a film that grows is crowded and rough. Energies are electronic, with no zero-point energy unless they say so. Against 15 barriers of small molecules on Ru, Rh, Ir and NiAl, derived from measurements (three are those of functionals that match molecular beams, one of them RPBE), the mean absolute error was 0.41 eV (46% of the mean size) in rev-vdW-DF2, 0.50 (55%) in r²SCAN+rVV10, 0.35 (39%) in optB88-vdW and 0.16 (18%) in RPBE. On average rev-vdW-DF2 put the 7 from the gas 0.56 eV (77%) too low, the 5 splittings on the surface 0.29 eV (31%) too low and the 3 recombinations 0.28 eV (22%) too high. In rev-vdW-DF2, 29 differences between them of over 0.2 eV (0.87 on average) were 58% off, and 86% had the right sign. So rev-vdW-DF2 missed our pass mark (0.2 eV and 25%, with differences under 50% off and 85% right in sign). RPBE met it. Trends between faces are barely tested. No measured case had a halogen, a precursor or a large ligand, or was on Mo or a silicide."], "members": [{"member": "CoAl(110)", "rev-vdW-DF2": 0.87, "r²SCAN+rVV10": 0.93, "optB88-vdW": 0.84, "RPBE": 0.81}, {"member": "NiAl(110)", "rev-vdW-DF2": 1.49, "r²SCAN+rVV10": 1.51, "optB88-vdW": 1.53, "RPBE": 1.4}, {"member": "RuAl(110)", "rev-vdW-DF2": 1.02, "r²SCAN+rVV10": 1.14, "optB88-vdW": 0.93, "RPBE": 1.08}], "agreement": {"margin": 0.05, "all methods but RPBE": {"on_each_member's_sign": {"agree": 3, "disagree": 0}, "on_each_pair's_order": {"agree": 3, "disagree": 0}}, "all methods": {"on_each_member's_sign": {"agree": 3, "disagree": 0}, "on_each_pair's_order": {"agree": 3, "disagree": 0}}, "r²SCAN+rVV10 against rev-vdW-DF2": {"on_each_member's_sign": {"agree": 3, "disagree": 0}, "on_each_pair's_order": {"agree": 3, "disagree": 0}, "mean_difference": 0.0667, "mean_absolute_difference_as_percent_of_the_mean_size": 5.9, "mean_absolute_difference_in_changes_between_members_as_percent_of_their_mean_size": 16.1}, "optB88-vdW against rev-vdW-DF2": {"on_each_member's_sign": {"agree": 3, "disagree": 0}, "on_each_pair's_order": {"agree": 3, "disagree": 0}, "mean_difference": -0.0267, "mean_absolute_difference_as_percent_of_the_mean_size": 4.7, "mean_absolute_difference_in_changes_between_members_as_percent_of_their_mean_size": 21.0}, "RPBE against rev-vdW-DF2": {"on_each_member's_sign": {"agree": 3, "disagree": 0}, "on_each_pair's_order": {"agree": 3, "disagree": 0}, "mean_difference": -0.03, "mean_absolute_difference_as_percent_of_the_mean_size": 6.2, "mean_absolute_difference_in_changes_between_members_as_percent_of_their_mean_size": 24.2}}}]}